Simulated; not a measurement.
{"formula": "LiCuZrTe3", "space_group": "C2/m", "property": "relaxed structure and formation energy", "method": {"name": "r²SCAN+rVV10", "program": "dft"}, "notes": ["A learned potential took the relaxation's first steps, and DFT finished it. No distortion of lower symmetry was looked for, except any that an order of spins or orbitals brings, so the crystal may be unstable against one.", "The values with spin–orbit coupling rest on a further run, with no atom moved. All the others leave it out.", "The hull is built from a list of measured and predicted phases of these elements, in the same method. Most of those were relaxed by a learned potential and then loosely by DFT, which in a few left the potential's cell as it was.", "In our tests the cohesive energies of 22 transition metals missed by 0.4 eV per atom on average, and a compound carries its elements' errors in proportion.", "A label such as Te1 counts that element's sites, in the structure's order.", "The formation energy is relative to bcc Li, fcc Cu, ω-Zr (lower in r²SCAN+rVV10 than its usual form) and trigonal Te.", "Our list of phases has no other structure of this formula, so none was compared.", "Its two gaps alone don't show whether spin–orbit coupling has inverted the bands.", "r²SCAN+rVV10 puts Cu's and Ag's filled d levels too high, so such a compound's gap is typically 0.6 to 1.1 eV too narrow, and can close.", "With spin–orbit coupling a gap in r²SCAN+rVV10 is usually too narrow, unless the bands are inverted, so it needn't be nearer the real one than the gap without."], "caution": "Some of these results are doubtful; see the notes after them.", "values": {"formation_energy_eV_per_atom": -0.826, "energy_above_hull_meV_per_atom": 31, "cohesive_energy_eV_per_atom": 4.03, "band_gap_eV": 0.3, "gap_is_direct": false, "least_direct_gap_eV": 0.34, "density_g_per_cm3": 5.78, "volume_Å3_per_atom": 26.06, "magnetic_order": "none", "formation_energy_with_spin_orbit_eV_per_atom": -0.818, "band_gap_with_spin_orbit_eV": 0.16, "least_direct_gap_with_spin_orbit_eV": 0.21, "dimensions_of_bonding": 3, "is_polar": false, "nearest_neighbours_Å": {"Cu–Te": 2.58, "Li–Te": 2.71, "Zr–Te": 2.75}, "neighbours": {"Li": "4 Te (1 at 2.71, 1 at 2.78 and 2 at 2.88 Å), 2 Li at 3.14 Å and 1 Zr at 3.23 Å [LiTe₄, with angles of 90, 96, 112 and 139°]", "Cu": "4 Te (3 at 2.58 and 1 at 2.69 Å), 1 Cu at 2.64 Å and 2 Zr at 3.07 Å [CuTe₄ tetrahedron, angles 98 to 120°]", "Zr": "6 Te at 2.75 to 3.10 Å, 2 Cu at 3.07 Å and 1 Li at 3.23 Å [ZrTe₆ octahedron, uneven bonds, angles 78 to 103°]", "Te1": "2 Cu at 2.58 Å, 1 Li at 2.71 Å and 1 Zr at 2.75 Å", "Te2": "3 Li (1 at 2.78 and 2 at 2.88 Å) and 3 Zr (2 at 3.04 and 1 at 3.10 Å)", "Te3": "2 Cu at 2.58 and 2.69 Å and 2 Zr at 2.87 Å"}, "lowest_mixture_of_other_formulas": [{"formula": "Cu2ZrTe3", "space_group": "C2/m", "share_of_atoms": 0.5, "formation_energy_eV_per_atom": -0.595, "structure_is_from": "the Materials Project"}, {"formula": "Li2Te", "space_group": "Fm-3m", "share_of_atoms": 0.25, "formation_energy_eV_per_atom": -1.178, "structure_is_from": "the Materials Project"}, {"formula": "ZrTe2", "space_group": "P-3m1", "share_of_atoms": 0.25, "formation_energy_eV_per_atom": -1.057, "structure_is_from": "the Materials Project"}], "energy_above_that_mixture_meV_per_atom": 31}, "structure": {"cell": {"a": 20.565, "b": 4.082, "c": 7.452, "beta": 91}, "sites": [["Li", "4i", 0.1936, 0, 0.459], ["Cu", "4i", 0.4591, 0, 0.8614], ["Zr", "4i", 0.1467, 0, 0.0435], ["Te", "4i", 0.0683, 0, 0.3383], ["Te", "4i", 0.2626, 0, 0.7825], ["Te", "4i", 0.4111, 0, 0.179]], "relaxed_in": "r²SCAN+rVV10", "before_relaxation": {"source": "a calculated one, made by putting other elements into a structure from the Materials Project or the Crystallography Open Database and relaxing it with the learned potential PET-OMat", "space_group": "C2/m", "cell": {"a": 20.573, "b": 4.095, "c": 7.656, "beta": 92.81}, "sites": [["Li", "4i", 0.1989, 0, 0.4463], ["Cu", "4i", 0.457, 0, 0.8608], ["Zr", "4i", 0.1467, 0, 0.0499], ["Te", "4i", 0.071, 0, 0.3396], ["Te", "4i", 0.2586, 0, 0.7858], ["Te", "4i", 0.412, 0, 0.1715]]}}, "notes_on_the_results": {"notes": ["With a gap as narrow as this crystal's, r²SCAN+rVV10 can put the wrong valley lowest, as it does in Ge.", "Through its 4 Te, Li shares a face with 1 Zr, edges with 2 Li, and corners with 2 Li (Li–Te–Li 90°), 2 Cu and 7 Zr. Through its 4 Te, Cu shares edges with 1 Cu and 2 Zr, and corners with 2 Li, 2 Cu (Cu–Te–Cu 104°) and 2 Zr. Through its 6 Te, Zr shares a face with 1 Li, edges with 2 Cu and 4 Zr, and corners with 7 Li and 2 Cu.", "No moments survive from a start with parallel spins.", "The band gap is indirect, from Γ to a point near k = (0.25, 0, 0.28). At their nearest, the two edges' k-points lie 0.25 Å⁻¹ apart. The least direct gap lies at Γ. Here k is in the reciprocal axes of the conventional cell."], "on_the_method": {"known_error": "On compounds with a large volume per atom in our tests, it missed measured formation enthalpies by 0.06 eV per atom and volumes by 1.7% on average. Its competing phases and elements may have used any of our builds. Put on one zero, their energies agreed within 0.13 meV per atom in nine of ten, but about one magnetic run in fifty ended in another state."}}, "run_times": {"relaxation_and_ground_state": ["The learned potential PET-MAD, first guess at the structure, which DFT may not use (12 atoms): 13 s on 4 vCPUs (AMD EPYC).", "r²SCAN+rVV10 single point, 6 runs (12 atoms): from 8 s (36 k-points) to 26 s (36 k-points, spin-polarised, light settings) on 4 vCPUs, summing to 1.7 min.", "r²SCAN+rVV10 relaxation (12 atoms, 60 k-points, 7 steps): 37 s on 4 vCPUs (Intel Xeon 6975P-C).", "r²SCAN+rVV10 single point with band energies, 3 runs (12 atoms, 80 k-points): from 14 s (bands at 11 k-points) to 31 s (bands at 133 k-points) on 4 vCPUs, summing to 63 s.", "r²SCAN+rVV10+SOC single point with band energies (12 atoms, 36 k-points, bands at 11 k-points): 46 s on 4 vCPUs (Intel Xeon 6975P-C).", "r²SCAN+rVV10+SOC single point with band energies (12 atoms, 36 k-points, with a search for the band edges over many further k-points): 3 s on one H100 GPU.", "Together these used 18 vCPU-minutes and 3 s of an H100."]}}